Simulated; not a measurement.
{"material": "rutile TiO₂ with 4 Sc for Ti and 2 O vacancies in 8 formula units, in the lowest arrangement found, stress-free", "wanted": "its energy against competing phases", "series": ["rutile TiO₂ with 4 M for Ti and 2 O vacancies in 8 formula units, in the lowest arrangement found, stress-free: M changes", "rutile TiO₂ with n times 2 Sc for Ti and 1 O vacancy, in the lowest arrangement found, stress-free: the share changes", "rutile TiO₂ with 4 Sc for Ti in 8 formula units, made neutral, in the lowest arrangement found, stress-free: what makes it neutral changes"], "method": "Plane-wave PAW DFT in VASP 6.6.1 (a patched build, r10 and r13), at 0 K and without spin, in a neutral periodic cell, Ti₄Sc₄O₁₄. It has a cutoff of 600 eV, mostly the GW potentials, a correction for Pulay stress, and 16 k-points, moved a quarter of a step off Γ. The learned potential PET-MAD relaxed all 228 distinct arrangements of the added and missing atoms. It then searched for distortions from 222 shaken starts, and PBEsol relaxed its lowest 7 minima and went on from the lowest. The arrangements had two searches, of which the second and longer favoured symmetric ones, and replaced the first only if PBEsol put it 3 meV per formula unit lower. As the cell repeats, its added Sc atoms form an endless network of sites under 4.7 Å apart. Each functional relaxed the atoms and the lattice itself, and went on downhill wherever a vibration at Γ was unstable, alone or with a strain, whose stiffness was taken from the learned potential. So only distortions with this cell's period were tried. Each other phase has its own search and relaxations, in a cell and on a k-mesh of its own. The α-PbO₂-type and brookite cells had no test of their vibrations in DFT. Since the functionals then had different forms of the brookite cell, PBEsol relaxed another functional's form too. That gave no minimum of this phase over 0.5 meV per formula unit below the one that each functional already had, which may be such a form itself. HSE06's energies are for the r²SCAN+rVV10 structures, as PBEsol's on a fine k-mesh plus the hybrid's change from it on a coarse one.", "definitions": "A formula unit is that of the undoped host, TiO₂, with its share of any added or missing atoms. Energies have no zero-point or thermal part, and no surfaces. A cell's framework is the bonds of the cations on Ti's sites, up to 1.3 times each one's mean length. The cell counts as its phase while it keeps most of the ideal framework's bonds, gains few others, and keeps roughly its shape, so it may be tilted, distorted, or rebuilt around a dopant. Coordinations are Hoppe's effective ones.", "known_errors": ["Against measurements, where the first method is judged by marks that were set beforehand.", "The enthalpy from undoped rutile to anatase, brookite and α-PbO₂-type TiO₂, in r²SCAN+rVV10, PBEsol, the LDA and HSE06: 3 changes are off by 169%, 287%, 240% and 305% of their mean size (mark 50%); the sign is right in 0, 0, 0 and 0 of 3 (mark 100%). That misses.", "Every method here puts undoped anatase, brookite and α-PbO₂-type TiO₂ below rutile, though all three are measured to lie above it.", "In four cases, finer k-meshes moved these energies by up to 1.5 meV per formula unit (6% of that difference), and HSE06's by up to 4 meV (1% of that one).", "A doped cell is one arrangement, and not an average over them. So the arrangement, and the cell's shape, can decide the sign of a change, and of a trend with the share.", "The learned potential slightly favours polar forms. Of the first 135 cells that were searched again from another seed, two ended lower, by 1 and 4 meV per formula unit. "], "doubts": ["Some of these results are doubtful; see the notes after them."], "the anatase phase's energy over the rutile one's, in meV per formula unit": {"PBEsol": -307.7, "methods_agree_on_the_sign": "only one method"}, "the α-PbO₂-type phase's energy over the rutile one's, in meV per formula unit": {"PBEsol": -185.8, "methods_agree_on_the_sign": "only one method"}, "the brookite phase's energy over the rutile one's, in meV per formula unit": {"PBEsol": -207.8, "methods_agree_on_the_sign": "only one method"}, "changes": {"from": "rutile TiO₂, stress-free", "the anatase phase's energy over the rutile one's, in meV per formula unit": {"PBEsol": -244.9, "methods_agree_on_the_sign": "only one method"}, "the α-PbO₂-type phase's energy over the rutile one's, in meV per formula unit": {"PBEsol": -163.4, "methods_agree_on_the_sign": "only one method"}, "the brookite phase's energy over the rutile one's, in meV per formula unit": {"PBEsol": -166.5, "methods_agree_on_the_sign": "only one method"}}, "each_phase_in_r²SCAN+rVV10": {"rutile": {"no_value": {"r²SCAN+rVV10": "In r²SCAN+rVV10 it relaxed into another structure. Its framework lost 1 of its 42 bonds and gained 12, and its cell stretched 50% more one way than another.", "LDA": "In the LDA it relaxed into another structure. Its framework lost 2 of its 42 bonds and gained 12, and its cell stretched 48% more one way than another.", "HSE06": "In r²SCAN+rVV10 it relaxed into another structure. Its framework lost 1 of its 42 bonds and gained 12, and its cell stretched 50% more one way than another."}}, "anatase": {"space_group": "C2/m", "a_b_c_A": [3.55, 3.94, 10.515], "volume_per_formula_unit_A3": 35.67, "mean_bond_A_and_coordination": {"Sc": [2.112, 5.9], "Ti": [1.841, 4.2]}, "framework's_bonds": {"ideal": 42, "lost": 2, "new": 4}, "largest_shift_from_an_ideal_site_A": 1.23, "HSE06_gap_eV": 5.48}, "α-PbO₂-type": {"no_value": {"r²SCAN+rVV10": "In r²SCAN+rVV10 it relaxed into another structure. Its framework lost 0 of its 42 bonds and gained 6, and its cell stretched 54% more one way than another.", "LDA": "In the LDA it relaxed into another structure. Its framework lost 0 of its 42 bonds and gained 6, and its cell stretched 54% more one way than another.", "HSE06": "In r²SCAN+rVV10 it relaxed into another structure. Its framework lost 0 of its 42 bonds and gained 6, and its cell stretched 54% more one way than another."}}, "brookite": {"space_group": "P1", "a_b_c_A": [10.236, 5.112, 5.275], "volume_per_formula_unit_A3": 34.02, "mean_bond_A_and_coordination": {"Sc": [2.095, 5.7], "Ti": [1.879, 4.6]}, "framework's_bonds": {"ideal": 42, "lost": 2, "new": 5}, "largest_shift_from_an_ideal_site_A": 1.29, "HSE06_gap_eV": 4.92}}, "notes_on_the_results": {"doubts": ["From some starts the learned potential relaxed the rutile cell into another structure, which it put about 304 meV per formula unit lower, so that cell is probably only metastable.", "The anatase cell is partly rebuilt, since its framework has 4 bonds that the ideal phase lacks.", "From some starts the learned potential relaxed the α-PbO₂-type cell into another structure, which it put about 140 meV per formula unit lower, so that cell is probably only metastable.", "From some starts the learned potential relaxed the brookite cell into another structure, which it put about 66 meV per formula unit lower, so that cell is probably only metastable.", "The brookite cell is partly rebuilt, since its framework has 5 bonds that the ideal phase lacks.", "The brookite cell is at the edge of what counts as that phase, since in the LDA its bonds or its shape have changed by more than the search itself allowed."]}, "run_times": ["a search with the learned potential PET-MAD, 4 runs (22 atoms): 265 to 386 s each on 16 vCPUs (AMD EPYC).", "a search with the learned potential PET-MAD, 4 runs (22 atoms): 288 to 670 s each on 32 vCPUs (AMD EPYC, Intel Xeon).", "PBEsol relaxation in VASP, 24 runs (22 atoms): 51 to 1,282 s each on 16 vCPUs (AMD EPYC, Intel Xeon).", "PBEsol forces on displaced atoms in VASP, 11 runs (22 atoms): 767 to 1,872 s each on 16 vCPUs (AMD EPYC, Intel Xeon).", "r²SCAN+rVV10 relaxation in VASP, 15 runs (22 atoms): 388 to 1,316 s each on 16 vCPUs (AMD EPYC, Intel Xeon).", "LDA relaxation in VASP, 8 runs (22 atoms): 172 to 1,260 s each on 16 vCPUs (AMD EPYC, Intel Xeon).", "PBEsol permittivity and Born charges by perturbation theory in VASP, 2 runs (22 atoms): 659 to 1,124 s each on 16 vCPUs (AMD EPYC).", "PBEsol relaxation under constant forces in VASP, 2 runs (22 atoms): 282 to 360 s each on 16 vCPUs (AMD EPYC).", "PBEsol levels on a fine mesh in VASP, 3 runs (22 atoms): 348 to 428 s each on 16 vCPUs (AMD EPYC).", "a relaxation with the learned potential PET-MAD, 4 runs (22 atoms): 38 to 62 s each on 8 vCPUs (AMD EPYC, Intel Xeon).", "r²SCAN+rVV10 forces on displaced atoms in VASP, 2 runs (22 atoms): 860 to 1,021 s each on 16 vCPUs (AMD EPYC, Intel Xeon).", "LDA forces on displaced atoms in VASP (22 atoms): 652 s on 16 vCPUs (AMD EPYC).", "HSE06 single point in VASP, 2 runs (22 atoms): 614 to 698 s each on 32 vCPUs (AMD EPYC)."]}